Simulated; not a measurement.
{"formula": "C", "space_group": "Fd-3m", "property": "the optical frequencies, with the atoms that move in each", "method": {"name": "lattice dynamics at Γ, starting from the crystal as relaxed in revPBE+D3", "program": "our DFT code", "run_in": "revPBE+D3", "as_run": ["Our DFT code calculated the vibrations at Γ by perturbation theory in revPBE+D3, for the relaxed crystal."], "in_general": "The harmonic frequencies at the zone centre of the primitive cell are calculated in the ground state's own method and magnetic order, for a metal or an insulator. They leave out the longitudinal shift, anharmonicity and the rest of the zone, so they can't show that a crystal is stable. Against 15 or more crystals' measurements, r²SCAN's and HSE06's highest frequency was typically 2 or 3% off, more if soft. Our DFT code gives the force constants, or VASP the forces on displaced atoms, from which our own scripts take them. The scripts impose the crystal's symmetry and the acoustic sum rule, and find the modes."}, "notes": ["Our DFT code calculated the vibrations at Γ by perturbation theory in revPBE+D3, for the relaxed crystal."], "structure": {"origin_choice": 2, "cell": {"a": 3.554}, "sites": [["C", "8a", 0.125, 0.125, 0.125]], "relaxed_in": "revPBE+D3", "starting_structure": "a measured one from the Crystallography Open Database"}, "values": {"lowest_optical_vibration_at_Γ_in_cm⁻¹": 1314, "highest_vibration_at_Γ_without_the_longitudinal_shift_in_cm⁻¹": 1314}, "notes_on_the_results": {"notes": ["Optical vibrations at Γ in cm⁻¹: 1314 (×3).", "The root mean square of all the frequencies at Γ, with the three acoustic ones as zero, is 929 cm⁻¹."]}, "run_times": {"this_calculation": ["Our DFT code, revPBE+D3 DFPT Γ-point phonons with their ground state (2 atoms, 9×9×9 k-mesh): 1 s on 4 vCPUs (Intel Xeon)."]}}